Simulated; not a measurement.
{"formula": "KAc5Se8", "space_group": "I-4", "property": "orbital make-up of the electronic states", "method": {"name": "r²SCAN+rVV10, with Löwdin's projections of the states", "program": "our DFT code", "known_error": "In our tests on 61 crystals, our DFT code and VASP agreed within 0.05 eV on a centre and 1 point on a share nine times in ten, but another choice of orbitals often changes a share by 10 to 60% of itself, and typically moves a centre by 0.1 eV, or by 0.3 for an early metal's d and 0.7 for a metal's p."}, "notes": ["Our DFT code projects the states on free atoms' orbitals, made orthogonal by Löwdin's method, and our own script averages over energy, so counts and shares are approximate.", "A shell's centre is the mean energy of the middle 80% of its filled states, over all its element's atoms, and its marks are the means around their 10% and 90% points. Its count includes its share of the bonds, so a formally empty shell has one too.", "Energies are from the valence-band top, and states are counted down to −12 eV, or −17 for K 3p, Ac 6d and Se 4p. A shell may have gaps between its marks, so its centre is a mean and needn't be a level. Weight in a distant band can pull a mark far out, and the centre too.", "The shares of the highest filled and the lowest empty state are means over any states that are degenerate with them. Those within 0.3 eV can differ, since a flatter band nearby can outweigh that state.", "The rest of the states lies in shells that aren't named, such as most elements' outer s, or in no orbital, as between the atoms. Most metals' empty p shells aren't projected on, so their neighbours' counts and shares take in part of that weight.", "The d shell of Ac is wide enough to take in part of the neighbours' states, so its weight in the filled states can be too high.", "The f shell of Ac is empty in the free atom, so its count is mixed in from other states, and its weight in the filled states depends much on the projection.", "r²SCAN puts the empty f levels of Ac too low, so their share of the lowest empty states can be too high.", "These states are calculated without spin–orbit coupling, which would split Se 4p.", "The remaining notes are on the crystal's structure and ground state.", "The gap in r²SCAN+rVV10 is typically 20 to 30% too narrow, by our tests.", "With spin–orbit coupling a gap in r²SCAN+rVV10 is usually too narrow, so it needn't be nearer the real one than the gap without."], "structure": {"cell": {"a": 9.402, "c": 9.345}, "sites": [["K", "2a", 0, 0, 0], ["Ac", "2c", 0, 0.5, 0.25], ["Ac", "8g", 0.1306, 0.2521, 0.6289], ["Se", "8g", 0.0754, 0.1788, 0.3085], ["Se", "8g", 0.0774, 0.3316, 0.9511]], "relaxed_in": "r²SCAN+rVV10", "starting_structure": "a calculated one from the Alexandria database"}, "values": {"filled_shells": {"K 3p": {"electrons_per_atom": 6.0, "centre_eV": -12.81, "lower_mark_eV": -12.9, "upper_mark_eV": -12.4}, "Ac 6d": {"electrons_per_atom": 1.8, "centre_eV": null, "lower_mark_eV": null, "upper_mark_eV": -0.7}, "Ac 5f": {"electrons_per_atom": 0.5, "centre_eV": -2.45, "lower_mark_eV": -11.1, "upper_mark_eV": -0.3}, "Se 4p": {"electrons_per_atom": 4.6, "centre_eV": -1.58, "lower_mark_eV": -3.0, "upper_mark_eV": -0.3}}, "shares_within_0.3_eV_of_the_valence_band_top_percent": {"Se 4p": 84, "Ac 6d": 8, "Ac 5f": 6, "the rest": 3}, "shares_within_0.3_eV_of_the_conduction_band_bottom_percent": {"Ac 6d": 75, "Ac 5f": 11, "Se 4p": 9, "the rest": 6}, "shares_of_the_highest_filled_state_percent": {"Se 4p": 87, "Ac 5f": 6, "Ac 6d": 4, "the rest": 2}, "shares_of_the_lowest_empty_state_percent": {"Ac 6d": 76, "Ac 5f": 11, "Se 4p": 8, "the rest": 5}}, "ground_state": {"method": "r²SCAN+rVV10", "program": "our DFT code", "energy_above_hull_meV_per_atom": 0, "magnetic_order": "none"}, "notes_on_the_results": {"notes": ["Part of Ac 6d lies far down, among the s bands, which pull its lower mark down to −11.8 eV, and can pull its centre too, which comes out at −3.20 eV, so neither is given as a value.", "The highest energy at which K 3p holds most of the states is −12.76 eV, and the next band begins 0.35 eV above that."]}, "run_times": {"this_property": ["Our DFT code, r²SCAN+rVV10 single point with density of states (14 atoms, 4×4×4 k-mesh, 9×9×9 k-mesh for the density of states): 2.6 min on 16 vCPUs (Intel Xeon)."]}}